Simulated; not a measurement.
{"formula": "Ce3Mn2P2N3", "space_group": "I4/mmm", "property": "band gap", "method": {"name": "HSE06, without phonons or spin–orbit coupling", "program": "dft", "known_error": "In our tests HSE06 left no gap in two magnets that are measured to have one of about 1 eV or more."}, "notes": ["The calculation keeps the crystal's symmetry, so it could miss a gap that needs orbitals or charges to order, or atoms to pair.", "The remaining notes are on the crystal's structure and ground state.", "r²SCAN leaves the 4f electron of trivalent Ce at the Fermi level, which can make an insulator a metal. A partly filled 4f shell has several states in r²SCAN, and a calculation can end in one that is up to 0.1 eV per atom above the lowest.", "r²SCAN can give a metal moments that are too large, or that the real one lacks, and can choose the wrong order."], "caution": "The crystal's structure or ground state is in some doubt; see the notes after the results.", "values": {"band_gap_eV": 0.0}, "structure": {"cell": {"a": 3.717, "c": 21.616}, "sites": [["Ce", "2a", 0, 0, 0], ["Ce", "4e", 0, 0, 0.3808], ["Mn", "4d", 0, 0.5, 0.25], ["P", "4e", 0, 0, 0.1896], ["N", "2b", 0, 0, 0.5], ["N", "4e", 0, 0, 0.11]], "relaxed_in": "r²SCAN", "starting_structure": "a calculated one, made by putting other elements into a structure from the Materials Project or the Crystallography Open Database and relaxing it with the learned potential PET-OMat"}, "ground_state": {"method": "r²SCAN", "program": "dft", "energy_above_hull_meV_per_atom": 53, "band_gap_eV": 0.0, "magnetic_order": "ferrimagnetic", "kind_of_order_is_decided_in_this_method": false}, "notes_on_the_results": {"notes": ["Neither spin has a gap at the Fermi level in HSE06.", "The remaining notes are on the crystal's structure and ground state.", "The magnetic order is undecided, since the lowest states are too close to rank with confidence."]}, "run_times": {"this_property": ["HSE06 single point with band energies, 2 runs (10 atoms, 147 k-points, bands at 8 k-points, spin-polarised): 6.1 to 18 min each on 16 vCPUs (Intel Xeon).", "PBEsol+U single point, 6 runs (10 atoms, 25 k-points, spin-polarised): 15 to 18 s each on 4 vCPUs (Intel Xeon), summing to 99 s.", "PBEsol+U search for the lowest filling of the orbitals (10 atoms, 25 k-points, spin-polarised, light settings): 48 s on 4 vCPUs (Intel Xeon).", "Together these used 6.7 vCPU-hours."]}}